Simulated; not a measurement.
{"formula": "YbCo4O8", "space_group": "C2/m", "property": "electric field gradients and quadrupole couplings", "method": {"name": "r²SCAN+U (U = 2.3 eV on Co)", "program": "dft", "known_error": "In our tests on 74 crystals, none a known magnet or with a U, 83 quadrupole couplings lay typically 10% from the measured ones, but small ones can be far off, and in four salts with nearly degenerate d orbitals Fe's Mössbauer splittings were mostly 1.6 to 3 times too large."}, "notes": ["The gradients are for atoms at rest. Vzz is the tensor's principal value of largest size. A coupling is the size of eQVzz/h, for the isotope's tabulated quadrupole moment Q (Stone, IAEA, INDC(NDS)-0833, 2021). A site's number counts its element's sites in the structure's order.", "Spin–orbit coupling is left out, which can move the gradients at and beside Yb. In our tests it moved some heavy elements' by next to nothing, and Bi's in Bi₂Se₃ by over half.", "The remaining notes are on the crystal's structure and ground state.", "r²SCAN binds trivalent Yb too weakly, by about 0.6 eV for each Yb atom beyond its usual error, and divalent YbCl₂ by 0.4, in our tests against measurement. It also puts Yb's filled 4f levels too high, which narrows the gap of a compound of divalent Yb or closes it.", "Beside the open 4f shell of trivalent Ce, Eu or Yb, the gap in r²SCAN+U usually opens at the 4f levels, and was 4 to 8 times too narrow in our tests on five oxides.", "r²SCAN+U can choose the wrong magnetic order, or give one to a crystal that really has none.", "With a U, an order of the d orbitals can distort a crystal far more than it really does."], "caution": "Some of these results are doubtful; see the notes after them.", "structure": {"cell": {"a": 9.699, "b": 5.626, "c": 6.181, "beta": 122.75}, "sites": [["Yb", "2a", 0, 0, 0], ["Co", "2c", 0, 0, 0.5], ["Co", "2d", 0, 0.5, 0.5], ["Co", "4f", 0.25, 0.25, 0.5], ["O", "4i", 0.2258, 0, 0.6809], ["O", "4i", 0.2653, 0, 0.3071], ["O", "8j", 0.0163, 0.2457, 0.3059]], "relaxed_in": "r²SCAN+U (U = 2.3 eV on Co)", "starting_structure": "a guess, made by putting other elements into another crystal's structure, and relaxing or resizing it with learned potentials"}, "values": {"sites": {"Yb": {"Vzz_1e21_V_per_m2": null}, "Co1": {"Vzz_1e21_V_per_m2": 12.5, "asymmetry": 0.84, "isotope": "59Co", "quadrupole_coupling_size_MHz": 127, "highest_NQR_line_MHz": 25.1}, "Co2": {"Vzz_1e21_V_per_m2": -1.26, "asymmetry": 0.88, "Vzz_axis": "at 23° to its shortest bond (to O)", "isotope": "59Co", "quadrupole_coupling_size_MHz": 12.8, "highest_NQR_line_MHz": 2.52}, "Co3": {"Vzz_1e21_V_per_m2": -3.23, "asymmetry": 0.41, "isotope": "59Co", "quadrupole_coupling_size_MHz": 32.8, "highest_NQR_line_MHz": 6.91}, "O1": {"Vzz_1e21_V_per_m2": 3.66, "asymmetry": 0.57, "isotope": "17O", "quadrupole_coupling_size_MHz": 2.26, "highest_NQR_line_MHz": 0.643}, "O2": {"Vzz_1e21_V_per_m2": -2.33, "asymmetry": 0.19, "isotope": "17O", "quadrupole_coupling_size_MHz": 1.44, "highest_NQR_line_MHz": 0.429}, "O3": {"Vzz_1e21_V_per_m2": 2.96, "asymmetry": 0.89, "isotope": "17O", "quadrupole_coupling_size_MHz": 1.83, "highest_NQR_line_MHz": 0.493}}}, "ground_state": {"method": "r²SCAN+U", "program": "dft", "energy_above_hull_meV_per_atom": 79, "magnetic_order": "ferrimagnetic", "kind_of_order_is_decided_in_this_method": false}, "notes_on_the_results": {"notes": ["In 10²¹ V/m², Vzz comes out as −21.7 (asymmetry 0.14) at Yb. That isn't given as a value, since the f shell may be partly filled, and this calculation can't be relied on for which of its orbitals are filled.", "By Löwdin's projections, Co1's d orbitals hold 7.11 electrons, and dxy + dx²−y² − (dxz + dyz)/2 − dz² is +0.31, with z along the axis of Vzz; Co2's d orbitals hold 7.21 electrons, and dxy + dx²−y² − (dxz + dyz)/2 − dz² is −0.01, with z along the axis of Vzz; Co3's d orbitals hold 7.30 electrons, and dxy + dx²−y² − (dxz + dyz)/2 − dz² is −0.07, with z along the axis of Vzz. These counts move charge from anions to cations, so they compare only between sites with like neighbours, and to about 0.03 electron. A positive imbalance makes Vzz more positive, but uneven p orbitals, which aren't counted, often outweigh it.", "The gradients are those of the magnetic state, whose order, uneven filling of the orbitals or slight distortion can give a site a gradient or an asymmetry that the structure's symmetry forbids. Where it makes a site's atoms differ, the largest is given. Vzz runs from ±12.0 to 12.5 at Co1, from −3.23 to −2.53 at Co3, from −2.33 to −2.25 at O2 and from +2.81 to +2.96 at O3. An NQR line leaves out the hyperfine field of that order, which would split it.", "Where the asymmetry is near 1, Vzz's sign and axis say little.", "The remaining notes are on the crystal's structure and ground state.", "The crystal's relaxation began in space group R-3m with 13 atoms in the primitive cell, and didn't keep that symmetry.", "The magnetic order is undecided, since the runs disagree on how the lowest states rank.", "The electrons with a U may settle in several states, and this is the lowest that a search found in this cell.", "The ground state's band edges weren't searched for again with spin–orbit coupling, so its gap with that may be too wide."]}, "run_times": {"this_property": ["r²SCAN+U single point with electric field gradients (26 atoms, 144 k-points, spin-polarised): 8.4 min on 16 vCPUs (Intel Xeon).", "r²SCAN+U single point (26 atoms, 144 k-points, spin-polarised): 9.7 min on 16 vCPUs (Intel Xeon).", "Together these used 4.8 vCPU-hours."]}}